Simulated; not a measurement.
{"formula": "Ba3YPd2O9", "space_group": "P6_3/mmc", "property": "magnetic moments under pressure", "method": {"name": "r²SCAN, from cells of slightly less and more volume with the shape and atoms relaxed, at 0 K", "program": "dft", "known_error": "In our tests of r²SCAN on three strongly magnetic metals, the net moment's fall with pressure was within 12% of the measured one in two of them, but three times too small in YFe₂, and in 29 crystals whose d ln m/d ln V was 1 or more, another meta-GGA found no magnetic order in half, and typically differed by a factor of two in the rest."}, "notes": ["The remaining notes are on the crystal's structure and ground state.", "Without a U, r²SCAN can turn an insulating oxide or halide with moments into a metal.", "r²SCAN can give a metal moments that are too large, or that the real one lacks, and can choose the wrong order."], "caution": "Some of these results are doubtful; see the notes after them.", "values": {"log_moment_slope_with_log_volume": 0.2, "hydrostatic_bulk_modulus_GPa": 118}, "structure": {"cell": {"a": 5.876, "c": 14.743}, "sites": [["Ba", "2b", 0, 0, 0.25], ["Ba", "4f", "1/3", "2/3", 0.0914], ["Y", "2a", 0, 0, 0], ["Pd", "4f", "1/3", "2/3", 0.6598], ["O", "6h", 0.5166, 0.0332, 0.25], ["O", "12k", 0.1747, 0.3494, 0.5859]], "relaxed_in": "r²SCAN", "starting_structure": "a guess, made by putting other elements into another crystal's structure, and relaxing or resizing it with learned potentials"}, "ground_state": {"method": "r²SCAN", "program": "dft", "energy_above_hull_meV_per_atom": 1, "magnetic_order": "ferromagnetic", "kind_of_order_is_decided_in_this_method": false}, "notes_on_the_results": {"notes": ["With 2% less and more volume (steps of 0.02 in ln V), and the shape and atoms relaxed, in the same magnetic order, the pressure changes by +2.49 and −2.25 GPa, which is a bulk modulus of 118 GPa. Each 1% of volume changes a by 0.37% and c by 0.26%.", "The integral of the spin density's size, which is 0.07 μB per atom, changes by −0.44% when squeezed and by +0.37% when stretched, so d ln m/d ln V is 0.20. The net moment changes by −0.002 and +0.002 μB per formula unit.", "Its elastic constants didn't settle whether the structure is mechanically stable, and these results are for it with its symmetry kept.", "The remaining notes are on the crystal's structure and ground state.", "The magnetic order is undecided, since a rougher run with opposed spins, which are slight within the atomic spheres, ended near or below parallel spins and wasn't followed up.", "The Pd ions lie on a symmetry axis and, by a rough count from the net moment, may have their d level partly filled. Uniform strains that split it led to no clearly lower state, but no run started from a Jahn–Teller distortion that alternates from ion to ion. So r²SCAN could have missed a gap that needs such a distortion, or an order of the orbitals or charges.", "The ground state's Fermi level lies about 0.2 eV below a gap of about 2.0 eV, with 2 holes between them for every 30 atoms."]}, "run_times": {"this_property": ["r²SCAN relaxation in a fixed cell, 5 runs (30 atoms, 324 k-points, spin-polarised): from 51 s (3 steps) to 91 s (5 steps) on 16 vCPUs (AMD EPYC), summing to 5.8 min."]}}